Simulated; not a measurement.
{"formula": "BaBePH", "space_group": "P3m1", "property": "refractive index and optical absorption", "method": {"name": "r²SCAN by independent particles, moved to HSE06's gap, without excitons, local fields, phonons or spin–orbit coupling", "program": "dft", "known_error": "In our tests on 54 crystals with direct gaps over 1.2 eV, it missed the refractive index measured below the gap by 3% on average, while Abbe numbers were about a quarter too high, and absorption near the edge was often only half the measured."}, "notes": ["The onsets share the error of HSE06's gap. In our tests on 150 semiconductors to which it gave 1 to 4 eV, HSE06 missed the measured gap by 0.3 eV on average, and was up to about 1 eV too narrow in ionic ones.", "Coordinates of k are in the reciprocal axes of the conventional cell.", "The remaining notes are on the crystal's structure and ground state.", "The gap in r²SCAN is typically 20 to 30% too narrow, by our tests."], "caution": "Some of these results are doubtful; see the notes after them.", "structure": {"cell": {"a": 4.021, "c": 4.975}, "sites": [["Ba", "1a", 0, 0, 0], ["Be", "1b", "1/3", "2/3", 0.4498], ["P", "1c", "2/3", "1/3", 0.5261], ["H", "1b", "1/3", "2/3", 0.1585]], "relaxed_in": "r²SCAN", "starting_structure": "a calculated one, made by putting other elements into a structure from the Materials Project or the Crystallography Open Database and relaxing it with the learned potential PET-OMat"}, "values": {"refractive_index_at_long_wavelengths": 2.77, "electronic_permittivity": 7.68, "refractive_index_at_589_nm": 3.1, "refractive_index_at_589_nm_by_polarisation": {"across c": 3.12, "along c": 3.05}, "birefringence_at_long_wavelengths": 0.094, "birefringence_at_589_nm": 0.065, "abbe_number": null, "onset_of_direct_absorption_at_1_per_μm_eV": 2.77, "onset_above_band_gap_eV": 0.69, "onset_of_direct_absorption_at_10_per_μm_eV": 2.78, "direct_absorption_at_589_nm_per_μm": 0, "efficiency_of_an_ideal_solar_cell_0.5_μm_thick_by_direct_absorption_percent": 5.4}, "ground_state": {"method": "r²SCAN", "program": "dft", "energy_above_hull_meV_per_atom": 0, "magnetic_order": "none"}, "notes_on_the_results": {"notes": ["Every transition is moved up by 0.38 eV, which makes the least direct gap 2.77 eV, as in HSE06. The band gap in HSE06 is 2.08 eV, and without phonons nothing is absorbed between the two.", "The transition across r²SCAN's least direct gap, at a point near k = (0.4, 0, 0.11), is allowed: its Kane energy 2|p|²/m is 1.49 eV, as a mean over polarisations (0.75 across c and 3.0 along c).", "Up to 10 eV, the mean ε₂, smoothed by 0.1 eV, has peaks of 11 at 3.8 eV and 12 at 5.0 eV.", "The mean index rises by 0.3965 from 656 to 486 nm, for an Abbe number of 5.3, which doesn't count, since with phonons the crystal would absorb some of that light across its indirect gap.", "Sunlight (AM1.5G) offers 12.8 mA/cm² above the band gap of 2.08 eV, of which a film 500 nm thick on a mirror, with no reflection at its front, absorbs 3.4 by direct transitions. With only the radiative loss of a perfect absorber with that gap, a film's efficiency would be 5.4%. With so indirect a gap a real film also absorbs with a phonon's help, as silicon does, and could be far more efficient."]}, "run_times": {"this_property": ["HSE06 single point with band energies (4 atoms, 144 k-points, bands at 2 k-points): 9 s on 16 vCPUs (Intel Xeon).", "r²SCAN single point with independent-particle optics (4 atoms, 288 k-points, 29 bands, k·p interpolation between the k-points): 11 s on 4 vCPUs (AMD EPYC).", "r²SCAN single point with independent-particle optics (4 atoms, 288 k-points, 1 k-point for the optics, 12 empty bands): 5 s on 4 vCPUs (AMD EPYC).", "Together these used 3.5 vCPU-minutes."]}}